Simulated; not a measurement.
{"formula": "AgAlSeS", "space_group": "I2_12_12_1", "property": "dielectric response", "method": {"name": "r²SCAN perturbation theory, at 0 K", "program": "dft"}, "notes": ["The indices and the reflectance, at normal incidence, hold well below the gap and above the vibrations, and the polarisability is by Clausius and Mossotti's relation. A single permittivity is a mean over directions, and the single index and the reflectance follow from the mean electronic permittivity. The principal indices are listed lowest first, and the birefringence is their spread.", "Tensors have x along a and y in the plane of a and b, and a Born tensor is that of the atom at its site's listed position, with a row for each direction of the field.", "The listed frequencies are harmonic, at Γ and transverse, with each degenerate set given once. Stability away from Γ wasn't calculated.", "The static permittivity is for a cell that keeps its shape, so it leaves out any part from a piezoelectric strain.", "The remaining notes are on the crystal's structure and ground state.", "r²SCAN puts Cu's and Ag's filled d levels too high, so such a compound's gap is typically 0.6 to 1.1 eV too narrow, and can close."], "caution": "Some of these results are doubtful; see the notes after them.", "values": {"static_permittivity": 8.16, "electronic_permittivity": 5.69, "ionic_permittivity": 2.47, "refractive_index": 2.38, "principal_refractive_indices": [2.345, 2.386, 2.422], "birefringence": 0.077, "reflectance_below_the_gap": 0.167, "electronic_polarisability_Å3_per_formula_unit": 13.3, "static_permittivity_tensor": [[8.2, 0, 0], [0, 8.3, 0], [0, 0, 7.97]], "electronic_permittivity_tensor": [[5.69, 0, 0], [0, 5.87, 0], [0, 0, 5.5]], "born_charges_e": [{"site": "Ag", "mean": 1.09, "tensor": [[1.17, 0.03, 0], [-0.09, 1.15, 0], [0, 0, 0.95]]}, {"site": "Al", "mean": 2.62, "tensor": [[2.57, 0.05, 0], [-0.09, 2.63, 0], [0, 0, 2.67]]}, {"site": "Se", "mean": -1.74, "tensor": [[-1.57, 0, 0], [0, -1.93, -0.58], [0, -0.53, -1.73]]}, {"site": "S", "mean": -1.97, "tensor": [[-2.17, 0, -0.77], [0, -1.84, 0], [-0.67, 0, -1.89]]}], "infrared_active_frequencies_cm-1": [20, 41, 67, 99, 99, 151, 157, 172, 198, 209, 220, 274, 350, 368, 410, 418, 429], "permittivity_that_each_adds": [0.08, 0.0, 0.05, 0.09, 0.28, 0.1, 0.16, 0.01, 0.05, 0.1, 0.13, 0.13, 0.27, 0.12, 0.35, 0.22, 0.31], "other_optical_frequencies_cm-1": [54, 170, 266, 387], "highest_polar_longitudinal_frequency_cm-1": 468}, "structure": {"cell": {"a": 5.763, "b": 5.96, "c": 10.63}, "sites": [["Ag", "4c", 0, 0.25, 0.1068], ["Al", "4c", 0, 0.25, 0.6213], ["Se", "4a", 0.2801, 0, 0.25], ["S", "4b", 0.25, 0.5515, 0]], "relaxed_in": "r²SCAN", "starting_structure": "a calculated one from the Open Quantum Materials Database"}, "ground_state": {"method": "r²SCAN", "program": "dft", "energy_above_hull_meV_per_atom": 4, "magnetic_order": "none"}, "notes_on_the_results": {"notes": ["The k-mesh may be coarse for the vibrations. It wasn't refined further, since a small error in their forces would change the static permittivity by under 4%.", "Of the 2.47 that the ions add to the mean permittivity, 0.35 comes from the vibration at 410 cm⁻¹ (kinetic energy 59% S and 39% Al), 0.31 from that at 429 cm⁻¹ (51% S and 49% Al) and 0.28 from that at 99 cm⁻¹ (58% Ag, 15% Se, 14% S and 13% Al). The polar vibrations' mean frequency, weighted by what each adds and taken over inverse squares, is 176 cm⁻¹. That leaves out those under 67 cm⁻¹, which together add only 0.09.", "The lowest optical vibration's kinetic energy is 77% Ag and 15% Se, and the highest one's 51% S and 49% Al."], "on_the_method": {"known_error": "In our tests against measurements, in r²SCAN, electronic permittivities over 5, in transition metals' compounds, were typically 16% too high (12 crystals), and static ones under 20 in those compounds were 13% off (10, mostly measured at room temperature)."}}, "run_times": {"this_property": ["r²SCAN DFPT Γ-point phonons, permittivity and Born charges with their ground state (8 atoms, 75 k-points, further k-points of its own for the field's response): 35 s on 16 vCPUs (AMD EPYC)."]}}